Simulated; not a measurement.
{"formula": "AgInSbSe4", "space_group": "Imma", "property": "electric field gradients and quadrupole couplings", "method": {"name": "r²SCAN+rVV10", "program": "dft", "known_error": "In our tests on 74 crystals, 83 quadrupole couplings of various elements lay typically 10% from the measured ones, and within 25% four times in five, though small ones can be far off."}, "notes": ["The gradients are for atoms at rest. Vzz is the tensor's principal value of largest size. A coupling is the size of eQVzz/h, for the isotope's tabulated quadrupole moment Q (Stone, IAEA, INDC(NDS)-0833, 2021). A site's number counts its element's sites in the structure's order.", "Spin–orbit coupling is left out, which can move the gradients at and beside In and Sb. In our tests it moved some heavy elements' by next to nothing, and Bi's in Bi₂Se₃ by over half."], "caution": "Some of these results are doubtful; see the notes after them.", "structure": {"cell": {"a": 7.919, "b": 7.985, "c": 11.614}, "sites": [["Ag", "4e", 0, 0.25, 0.6177], ["In", "4a", 0, 0, 0], ["Sb", "4c", 0.25, 0.25, 0.25], ["Se", "8h", 0, 0.0028, 0.2409], ["Se", "8i", 0.235, 0.25, 0.0111]], "relaxed_in": "r²SCAN+rVV10", "starting_structure": "a calculated one from the Alexandria database"}, "values": {"sites": {"Ag": {"Vzz_1e21_V_per_m2": 1.76, "asymmetry": 0.19}, "In": {"Vzz_1e21_V_per_m2": 4.52, "asymmetry": 0.37, "isotope": "115In", "quadrupole_coupling_size_MHz": 84.4, "highest_NQR_line_MHz": 13.9}, "Sb": {"Vzz_1e21_V_per_m2": 1.85, "asymmetry": 0.53, "Vzz_axis": "along b", "isotope": "121Sb", "quadrupole_coupling_size_MHz": 24.2, "highest_NQR_line_MHz": 6.92}, "Se1": {"Vzz_1e21_V_per_m2": -13.0, "asymmetry": 0.5}, "Se2": {"Vzz_1e21_V_per_m2": 12.5, "asymmetry": 0.27}}}, "ground_state": {"method": "r²SCAN+rVV10", "program": "dft", "energy_above_hull_meV_per_atom": 38, "magnetic_order": "none"}, "notes_on_the_results": {"notes": ["By Löwdin's projections, Sb's p orbital along the axis of Vzz holds 0.82 electrons, and the two across it 0.83 each on average. These counts move charge from anions to cations, so they compare only between sites with like neighbours, and to about 0.03 electron. In our tests an imbalance of under 0.2 electron followed the gradient poorly.", "At Ag, In, Se1 and Se2, a coarser mesh of k-points may change the gradient by up to a quarter, or by 0.04 × 10²¹ V/m² where it is small."]}, "run_times": {"this_property": ["r²SCAN+rVV10 single point with electric field gradients, 2 runs (14 atoms): 17 s (245 k-points) and 24 s (8×8×8 k-mesh) on 16 vCPUs (AMD EPYC).", "r²SCAN+rVV10 single point (14 atoms, 245 k-points): 26 s on 16 vCPUs (AMD EPYC).", "Together these used 18 vCPU-minutes."]}}